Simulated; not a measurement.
{"formula": "KNaCrO4", "space_group": "P3m1", "property": "Bader charges", "method": {"name": "r²SCAN, with Bader's analysis of the density", "program": "our DFT code", "known_error": "In our tests on over 100 crystals, our DFT code's and VASP's mean charges of an element differed by 0.01 e in the median, and by about 0.3 e at most, in perchlorates, where our DFT code's match a calculation with all the electrons."}, "notes": ["Sites are numbered by element in the order of the structure's list, and are given only where an element's atoms differ by 0.05 e or more.", "A Bader charge is not an oxidation state: in a salt it's usually smaller, and in an alloy it also counts how the atoms share the space.", "Our own script averages the atoms' charges, and gives any maximum of the density on a bond between two like atoms of a non-metal or metalloid to those atoms.", "The remaining notes are on the crystal's structure and ground state.", "In a chromate or an alkali metal's vanadate, the gap in r²SCAN can be too wide, as four were by 15 to 23% in our tests."], "structure": {"cell": {"a": 5.757, "c": 7.346}, "sites": [["K", "1a", 0, 0, 0], ["K", "1b", "1/3", "2/3", 0.3458], ["Na", "1a", 0, 0, 0.5003], ["Na", "1c", "2/3", "1/3", 0.6892], ["Cr", "1b", "1/3", "2/3", 0.7789], ["Cr", "1c", "2/3", "1/3", 0.2202], ["O", "1b", "1/3", "2/3", 0.999], ["O", "1c", "2/3", "1/3", -0.0019], ["O", "3d", 0.1788, 0.8212, 0.6997], ["O", "3d", 0.8207, 0.1793, 0.2997]], "relaxed_in": "r²SCAN", "starting_structure": "a calculated one, made by putting other elements into a structure from the Materials Project or the Crystallography Open Database and relaxing it with the learned potential PET-OMat"}, "values": {"mean_charges_e": {"K": 0.88, "Na": 0.9, "Cr": 2.17, "O": -0.99}, "charges_of_unlike_sites_e": {"O1": -0.91, "O2": -0.96, "O3": -1.02, "O4": -1.0}, "mean_basin_volumes_Å3": {"K": 18.8, "Na": 9.0, "Cr": 7.1, "O": 17.6}}, "ground_state": {"method": "r²SCAN", "program": "our DFT code", "energy_above_hull_meV_per_atom": 18, "magnetic_order": "none"}, "run_times": {"this_property": ["Our DFT code, r²SCAN single point with Bader charges (14 atoms, 240 k-points): 19 s on 4 vCPUs (Intel Xeon)."]}}